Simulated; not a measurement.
{"formula": "CaTi2O5", "space_group": "Pmmn", "property": "relaxed structure and formation energy", "method": {"name": "r²SCAN", "program": "dft", "known_error": "On oxides and halides in our tests, it missed measured formation enthalpies by 0.07 eV per atom and volumes by 1% on average. Its competing phases and elements may have used any of our builds. Put on one zero, their energies agreed within 0.13 meV per atom in nine of ten, but about one magnetic run in fifty ended in another state."}, "notes": ["A learned potential took the relaxation's first steps, and DFT finished it. No distortion of lower symmetry was looked for, except any that an order of spins or orbitals brings, so the crystal may be unstable against one.", "The hull is built from a list of measured and predicted phases of these elements, in the same method. Most of those were relaxed by a learned potential and then loosely by DFT, which in a few left the potential's cell as it was.", "In our tests the cohesive energies of 22 transition metals missed by 0.4 eV per atom on average, and a compound carries its elements' errors in proportion.", "A label such as O1 counts that element's sites, in the structure's order.", "The formation energy is relative to fcc Ca, ω-Ti (lower in r²SCAN than its usual form) and O₂ molecules.", "The relaxed crystal is itself among the listed phases, one from the Materials Project.", "In a wide-gap oxide of Ti, V, Nb, Ta, Mo or W, the gap in r²SCAN is typically 0 to 15% below the measured edge of absorption, by our tests."], "values": {"formation_energy_eV_per_atom": -3.384, "energy_above_hull_meV_per_atom": 24, "cohesive_energy_eV_per_atom": 6.59, "band_gap_eV": 3.53, "gap_is_direct": true, "least_direct_gap_eV": 3.53, "density_g_per_cm3": 3.49, "volume_Å3_per_atom": 12.82, "magnetic_order": "none", "dimensions_of_bonding": 3, "is_polar": false, "nearest_neighbours_Å": {"Ti–O": 1.71, "Ca–O": 2.4}, "neighbours": {"Ca": "8 O (2 at 2.40, 4 at 2.48 and 2 at 2.59 Å)", "Ti": "5 O at 1.71 to 2.05 Å [TiO₅ square pyramid]", "O1": "2 Ti at 1.90 Å (136° apart) and 2 Ca at 2.40 Å", "O2": "3 Ti (2 at 1.94 and 1 at 2.05 Å) and 1 Ca at 2.59 Å", "O3": "1 Ti at 1.71 Å and 2 Ca at 2.48 Å"}, "shortest_distances_of_other_pairs_Å": {"Ti–Ti": 3.09, "Ca–Ti": 3.41, "Ca–Ca": 3.61}, "lowest_mixture_of_other_formulas": [{"formula": "CaTiO3", "space_group": "Pnma", "share_of_atoms": 0.625, "formation_energy_eV_per_atom": -3.447, "structure_is_from": "the Materials Project"}, {"formula": "TiO2", "space_group": "I4_1/amd", "share_of_atoms": 0.375, "formation_energy_eV_per_atom": -3.326, "structure_is_from": "the Materials Project"}], "energy_above_that_mixture_meV_per_atom": 17}, "structure": {"origin_choice": 2, "cell": {"a": 3.607, "b": 11.599, "c": 4.902}, "sites": [["Ca", "2a", 0.25, 0.25, 0.1376], ["Ti", "4e", 0.25, 0.5982, 0.394], ["O", "2b", 0.25, 0.75, 0.54], ["O", "4e", 0.25, 0.0757, 0.4676], ["O", "4e", 0.25, 0.6271, 0.0525]], "relaxed_in": "r²SCAN", "before_relaxation": {"source": "a calculated one from the Materials Project", "space_group": "Pmmn", "origin_choice": 2, "cell": {"a": 3.617, "b": 11.61, "c": 4.898}, "sites": [["Ca", "2a", 0.25, 0.25, 0.1379], ["Ti", "4e", 0.25, 0.5978, 0.3928], ["O", "2b", 0.25, 0.75, 0.5373], ["O", "4e", 0.25, 0.0757, 0.4693], ["O", "4e", 0.25, 0.6268, 0.0484]]}}, "notes_on_the_results": {"notes": ["Through its 8 O, Ca shares faces with 2 Ca, edges with 4 Ti, and corners with 6 Ti. Through its 5 O, Ti shares edges with 2 Ca and 2 Ti, and corners with 3 Ca and 3 Ti (Ti–O–Ti 136°).", "The crystal lies 24 meV per atom above another structure of this formula, one built by analogy with a form of CaGe₂O₅, in space group Pbam. That structure has a formation energy of −3.408 eV per atom and 11.8 Å³ per atom, and is listed with 32 atoms in its primitive cell. On its own mesh of k-points, that structure's gap is 3.1 eV in r²SCAN.", "The TiO₂ in the mixture lies 14 meV per atom below its usual form, which is in space group P4_2/mnm (COD 9001681).", "No moments survive from a start with parallel spins.", "The band gap is direct, at Γ."]}, "run_times": {"relaxation_and_ground_state": ["The learned potential PET-MAD, first guess at the structure, which DFT may not use (16 atoms): 10 s on 4 vCPUs (Intel Xeon).", "r²SCAN single point, 2 runs (16 atoms): 8 s (210 k-points) and 27 s (48 k-points, spin-polarised) on 4 vCPUs (AMD EPYC).", "r²SCAN relaxation (16 atoms, 48 k-points, 7 steps): 18 s on 4 vCPUs (Intel Xeon Platinum 8488C).", "r²SCAN single point with band energies (16 atoms, 48 k-points, bands at 86 k-points): 9 s on 16 vCPUs (AMD EPYC).", "r²SCAN single point with band energies (16 atoms, 48 k-points, bands at 9 k-points): 9 s on 4 vCPUs (AMD EPYC).", "Together these used 7.2 vCPU-minutes."]}}